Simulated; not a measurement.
{"formula": "HfO2", "space_group": "P4_2/nmc", "property": "a dopant's or impurity's charge states, levels and formation energy", "of": {"defect": "Mg on Hf's site"}, "series": ["Guests on Hf's site in HfO2 (P4_2/nmc)", "Mg on Hf's site in different crystals"], "results": {"r²SCAN": {"method": {"name": "r²SCAN supercell at one k-point, searched from several starting structures in PBEsol, corrected for its size, and set against HSE06's band edges, with the energies of the states that are stable or nearly so from a larger supercell of 144 atoms", "program": "VASP 6.6.1 for the supercells and the alignment of the band edges, and our DFT code for the host's permittivities, gap in HSE06 and competing phases, with our own scripts for the search, the relaxations and the size correction", "known_error": "As it's run here, against 16 measured levels of s and p elements on a site (12 in Si or Ge), this method was 0.09 eV off on average, or 7% of the gap (34% at worst), where guessing mid-gap is 31% off. That passed our mark. It gave no value for 2 more. The tests of the method as it's run here weren't blind: the calculation, and our rules for which values count, were refined after results on those cases had been seen, though nothing was fitted to them. Formation energies were checked only for 8 interstitial 3d metals in Si, and were 0.43 eV (16%) from measured ones on average, and mostly too low.", "formation_energies": "They are VASP's, all lowered by 0.13 eV, which is our DFT code's difference from it on single points at a charge of −2, each with its own elements. That is because VASP's PAW files here are lighter."}, "values": {"host_band_gap_in_HSE06_eV": 6.37, "stable_charges": [2, 0, -2], "transition_levels": [{"charges": "+2/0", "above_valence_band_eV": 1.41, "below_conduction_band_eV": 4.95}, {"charges": "0/-2", "above_valence_band_eV": 1.5, "below_conduction_band_eV": 4.87}], "formation_energy_with_fermi_level_at_valence_band_top_eV": {"+2": -0.24, "+1": 1.68, "0": 2.59, "-1": 4.67, "-2": 5.59}, "formation_energy_with_fermi_level_in_mid_gap_eV": -0.77, "growth_for_these_energies": {"favours_the_defect": "most", "chemical_potentials_from_elements_at_0_K_eV": {"Mg": -4.85, "Hf": -9.07}, "in_equilibrium_with": ["O₂ gas at 1000 K and 1 bar", "solid MgO from the Materials Project"]}, "further_charges_may_be_stable": true}, "bader_charges": {"method": "Bader's partition of r²SCAN's density in our DFT code, on VASP's structures and spins, in units of e. They are usually much smaller than formal charges.", "by_the_cell's_charge": {"+2": {"guest": 1.78, "atom_that_it_replaces": 2.74, "nearest_neighbours": [{"element": "O", "count": 6, "mean_charge": -1.18, "in_the_perfect_crystal": -1.37}]}, "0": {"guest": 1.77, "atom_that_it_replaces": 2.74, "nearest_neighbours": [{"element": "O", "count": 5, "mean_charge": -1.29, "in_the_perfect_crystal": -1.37}]}, "−2": {"guest": 1.77, "atom_that_it_replaces": 2.74, "nearest_neighbours": [{"element": "O", "count": 4, "mean_charge": -1.44, "in_the_perfect_crystal": -1.37}]}}}, "second_code": {"method": "Our DFT code repeated the stable states in r²SCAN as single points on VASP's structures and spins, with its own PAW files and its own energies of the elements. It then searched each for a lower electronic state, with the spin free and the atoms held. The structures, the band edges, any change in a larger supercell and any hydrogen-like estimate are taken from the first calculation, so those aren't checked.", "levels_above_valence_band": {"(+2/0)": {"VASP_eV": 1.41, "dft_eV": 1.44, "difference_as_percent_of_the_gap": 0.4}, "(0/−2)": {"VASP_eV": 1.5, "dft_eV": 1.51, "difference_as_percent_of_the_gap": 0.2}}, "formation_energy_from_the_elements_in_mid_gap": {"VASP_eV": 3.57, "dft_eV": 3.45, "difference_as_percent": -3.6}, "search_by_charge": {"+2": "It found no state more than 0.05 eV lower.", "0": "It found no state more than 0.05 eV lower.", "−2": "It found no state more than 0.05 eV lower."}}}, "HSE06": {"method": {"name": "HSE06 supercell at one k-point, with the atoms relaxed from where r²SCAN left them after a search in PBEsol, and corrected for its size, with r²SCAN's changes of energy in a larger supercell of 144 atoms", "program": "Our DFT code, after the semilocal runs in VASP 6.6.1, with our own scripts for the search, the relaxations and the size correction", "known_error": "As it's run here, against 18 measured levels of s and p elements on a site (13 in Si or Ge), this method was 0.08 eV off on average, or 9% of the gap (36% at worst), and mostly too high, where guessing mid-gap is 32% off. That passed our mark. The tests of the method as it's run here weren't blind: the calculation, and our rules for which values count, were refined after results on those cases had been seen, though nothing was fitted to them."}, "values": {"host_band_gap_eV": 6.33, "stable_charges": [2, 0, -2], "transition_levels": [{"charges": "+2/0", "above_valence_band_eV": 1.59, "below_conduction_band_eV": 4.74}, {"charges": "0/-2", "above_valence_band_eV": 1.66, "below_conduction_band_eV": 4.68}], "further_charges_may_be_stable": true}}, "DD-RSH-CAM": {"method": {"name": "DD-RSH-CAM supercell at one k-point, with the atoms relaxed from where r²SCAN left them after a search in PBEsol, and corrected for its size, with r²SCAN's changes of energy in a larger supercell of 144 atoms", "program": "Our DFT code, after the semilocal runs in VASP 6.6.1, with our own scripts for the search, the relaxations and the size correction", "known_error": "As it's run here, against 16 measured levels of s and p elements on a site (13 in Si or Ge), this method was 0.10 eV off on average, or 10% of the gap (42% at worst), and mostly too high, where guessing mid-gap is 31% off. That passed our mark. It gave no value for 2 more. The tests of the method as it's run here weren't blind: the calculation, and our rules for which values count, were refined after results on those cases had been seen, though nothing was fitted to them."}, "values": {"host_band_gap_eV": 7.35, "stable_charges": [2, 0, -2], "transition_levels": [{"charges": "+2/0", "above_valence_band_eV": 2.27, "below_conduction_band_eV": 5.08}, {"charges": "0/-2", "above_valence_band_eV": 2.33, "below_conduction_band_eV": 5.02}], "further_charges_may_be_stable": true}}}, "formation_energy_from_the_elements_in_mid_gap": {"about": "The guest comes from its element at 0 K, and any atom that it replaces returns to its own, so no compound limits their chemical potentials. The Fermi level is in the middle of HSE06's gap, and each method has its own lowest charge there. The elements have r²SCAN's structures and magnetic orders in each method, but for weak moments and moves worth under 0.05 eV, and any change that r²SCAN found in a larger supercell is added in each. Unless it's noted otherwise, the r²SCAN and rev-vdW-DF2 values are VASP's, shifted by our DFT code's difference from it on single points in r²SCAN. The HSE06 value comes from the same code and supercells as its levels, with no dispersion forces. The rev-vdW-DF2 value comes from single points in VASP on r²SCAN's structures and spins, at each charge within 0.5 eV of the lowest in r²SCAN. HSE06's and rev-vdW-DF2's formation energies haven't been checked against measurements. HSE06's value rests on elemental Hf, and a hybrid is poorly suited to a metal with partly filled d bands.", "r²SCAN": {"program": "VASP, shifted towards our DFT code", "charge": -2, "energy_eV": 3.45}, "HSE06": {"program": "our DFT code", "charge": -2, "energy_eV": 3.69, "by_charge_with_fermi_level_at_valence_band_top_eV": {"+2": 3.53, "0": 6.71, "−2": 10.02}}, "rev-vdW-DF2": {"program": "VASP, shifted towards our DFT code", "charge": -2, "energy_eV": 3.11}, "agreement": {"on_the_sign": "they agree", "spread_eV": 0.58, "spread_as_percent_of_the_mean_size": 17}}, "explaining_quantities": {"about": "These are for the first supercell, and the charges that came out stable, except those whose energy is only an estimate. Each functional relaxes from the last one's structure, and stops once it's predicted to gain under 8 meV more (16 in r²SCAN, after its first step), so distances may be a few hundredths of an Å off its own minimum, or still the last one's. One k-point can split bonds that should be equal, by as much as 6% for a soft centre in a narrow gap, and so a splitting of that size doesn't show a real distortion. A guest's move off its site may be false too. Orbitals are Kohn–Sham ones at the supercell's one k-point, which misses the band edges, and count from that functional's own valence-band top with no correction for the cell's charge, so they aren't transition levels. The nearest atoms needn't all be bonded.", "host_band_edges_on_r²SCAN's_structure_with_the_mean_potentials_aligned": {"r²SCAN": {"valence_band_top_eV": 0.0, "conduction_band_bottom_eV": 5.25}, "HSE06": {"valence_band_top_eV": -0.68, "conduction_band_bottom_eV": 5.68}}, "host_static_permittivity_in_r²SCAN_principal_values": [16.7, 175.3, 175.3], "r²SCAN": {"moments_and_shares": "within VASP's atomic spheres", "nearest_atoms_of_the_replaced_atom_Å": {"O": [2.05, 2.05, 2.05, 2.05, 2.39, 2.39, 2.39, 2.39]}, "by_charge": {"+2": {"nearest_atoms_Å": {"O": [2.01, 2.04, 2.09, 2.1, 2.28, 2.32, 2.57, 2.73]}, "guest_off_its_site_Å": 0.3, "largest_move_of_a_host_atom_Å": 1.2, "the_cell's_moment_μB": 0, "highest_filled_orbital": {"eV": 0.13, "percent_on_the_guest": 0}, "lowest_empty_orbital": {"eV": 4.49, "percent_on_the_guest": 0}}, "0": {"nearest_atoms_Å": {"O": [2.04, 2.05, 2.08, 2.36, 2.52, 2.68, 2.69]}, "guest_off_its_site_Å": 0.18, "largest_move_of_a_host_atom_Å": 1.25, "the_cell's_moment_μB": 0, "highest_filled_orbital": {"eV": -0.03, "percent_on_the_guest": 0}, "lowest_empty_orbital": {"eV": 4.22, "percent_on_the_guest": 0}}, "-2": {"no_atom_moved_in_this_functional": true, "nearest_atoms_Å": {"O": [2.06, 2.06, 2.06, 2.06, 2.55, 2.56, 2.56, 2.56]}, "guest_off_its_site_Å": 0.01, "largest_move_of_a_host_atom_Å": 0.19, "the_cell's_moment_μB": 0, "highest_filled_orbital": {"eV": -0.07, "percent_on_the_guest": 0}, "lowest_empty_orbital": {"eV": 5.41, "percent_on_the_guest": 0}}}}, "HSE06": {"moments_and_shares": "Hirshfeld's and Voronoi's, in our DFT code", "nearest_atoms_of_the_replaced_atom_Å": {"O": [2.06, 2.06, 2.06, 2.06, 2.38, 2.38, 2.38, 2.38]}, "by_charge": {"+2": {"nearest_atoms_Å": {"O": [2.0, 2.09, 2.11, 2.27, 2.29, 2.56, 2.7]}, "guest_off_its_site_Å": 0.3, "largest_move_of_a_host_atom_Å": 1.23, "the_cell's_moment_μB": 0, "highest_filled_orbital": {"eV": 0.16, "percent_on_the_guest": 0}, "lowest_empty_orbital": {"eV": 6.28, "percent_on_the_guest": 1}}, "0": {"nearest_atoms_Å": {"O": [2.04, 2.05, 2.08, 2.35, 2.51, 2.68, 2.68]}, "guest_off_its_site_Å": 0.18, "largest_move_of_a_host_atom_Å": 1.3, "the_cell's_moment_μB": 0, "highest_filled_orbital": {"eV": 0.01, "percent_on_the_guest": 0}, "lowest_empty_orbital": {"eV": 6.17, "percent_on_the_guest": 1}}, "-2": {"nearest_atoms_Å": {"O": [2.06, 2.06, 2.06, 2.06, 2.53, 2.54, 2.54, 2.55]}, "guest_off_its_site_Å": 0.01, "largest_move_of_a_host_atom_Å": 0.18, "the_cell's_moment_μB": 0, "highest_filled_orbital": {"eV": -0.03, "percent_on_the_guest": 0}, "lowest_empty_orbital": {"eV": 6.57, "percent_on_the_guest": 0}}}}, "DD-RSH-CAM": {"moments_and_shares": "Hirshfeld's and Voronoi's, in our DFT code", "nearest_atoms_of_the_replaced_atom_Å": {"O": [2.06, 2.06, 2.06, 2.06, 2.38, 2.38, 2.38, 2.39]}, "by_charge": {"+2": {"nearest_atoms_Å": {"O": [2.0, 2.08, 2.11, 2.29, 2.29, 2.6, 2.69]}, "guest_off_its_site_Å": 0.3, "largest_move_of_a_host_atom_Å": 1.25, "the_cell's_moment_μB": 0, "highest_filled_orbital": {"eV": 0.11, "percent_on_the_guest": 0}, "lowest_empty_orbital": {"eV": 7.39, "percent_on_the_guest": 0}}, "0": {"nearest_atoms_Å": {"O": [2.04, 2.05, 2.08, 2.35, 2.52, 2.69, 2.69]}, "guest_off_its_site_Å": 0.18, "largest_move_of_a_host_atom_Å": 1.32, "the_cell's_moment_μB": 0, "highest_filled_orbital": {"eV": -0.01, "percent_on_the_guest": 0}, "lowest_empty_orbital": {"eV": 7.32, "percent_on_the_guest": 0}}, "-2": {"nearest_atoms_Å": {"O": [2.06, 2.06, 2.06, 2.06, 2.53, 2.54, 2.55, 2.55]}, "guest_off_its_site_Å": 0.01, "largest_move_of_a_host_atom_Å": 0.19, "the_cell's_moment_μB": 0, "highest_filled_orbital": {"eV": -0.04, "percent_on_the_guest": 0}, "lowest_empty_orbital": {"eV": 7.6, "percent_on_the_guest": 0}}}}}, "structure": {"host": {"relaxed_in": "r²SCAN", "relaxed_by": "our DFT code", "origin_choice": 2, "cell": {"a": 3.576, "c": 5.202}, "sites": [["Hf", "2a", 0.75, 0.25, 0.75], ["O", "4d", 0.25, 0.25, 0.0538]], "starting_structure": "a calculated one from the Materials Project"}, "defect_in_r²SCAN": {"supercell_vectors_Å": [[3.576, 7.153, -5.202], [3.576, 7.153, 5.202], [7.153, -3.576, -5.202]], "the_16_nearest_atoms_from_the_guest_by_charge_Å": {"+2": [["O", -0.19, -1.65, 1.13], ["O", -0.07, 2.03, -0.18], ["O", 1.7, 0.31, -1.18], ["O", -1.87, 0.22, -0.93], ["O", 1.72, 0.21, 1.48], ["O", -0.14, -1.73, -1.54], ["O", -1.99, 0.33, 1.59], ["O", -0.08, 2.16, -1.66], ["O", -1.95, 0.23, -2.42], ["Hf", 1.55, -1.34, -2.6], ["Hf", -0.18, -3.33, 0.01], ["Hf", 3.4, 0.31, 0.0], ["Hf", 1.67, -1.55, 2.62], ["Hf", -1.85, -1.54, 2.52], ["Hf", -1.96, -1.85, -2.52], ["Hf", 1.77, 1.93, 2.6]], "0": [["O", -0.14, 1.78, 0.97], ["O", 1.66, 0.09, -1.18], ["O", -0.19, -1.76, 1.04], ["O", -1.85, 0.05, -0.94], ["O", 1.85, -0.07, 1.47], ["O", -0.14, -1.9, -1.65], ["O", -2.16, 0.09, 1.58], ["O", -0.1, 2.11, -1.67], ["O", -1.85, 0.06, -2.44], ["Hf", 1.62, 1.7, 2.45], ["Hf", 3.42, 0.0, -0.07], ["Hf", -0.19, -3.43, -0.08], ["Hf", 1.61, -1.56, -2.63], ["Hf", 1.66, -1.8, 2.54], ["Hf", -0.09, 3.55, -0.05], ["Hf", -1.91, -1.72, 2.54]], "-2": [["O", 0.01, -1.76, 1.06], ["O", 0.0, 1.76, 1.06], ["O", -1.76, 0.0, -1.07], ["O", 1.76, 0.01, -1.07], ["O", -1.96, 0.0, 1.62], ["O", 1.97, 0.0, 1.62], ["O", 0.0, -1.97, -1.63], ["O", 0.0, 1.98, -1.63], ["Hf", -3.48, 0.02, -0.01], ["Hf", 0.02, 3.49, 0.01], ["Hf", 3.49, -0.02, -0.01], ["Hf", -0.02, -3.49, 0.0], ["Hf", -1.75, -1.77, 2.59], ["Hf", -1.78, 1.78, 2.58], ["Hf", 1.76, 1.78, 2.59], ["Hf", 1.79, -1.78, 2.57]]}}}, "notes": {"on all the methods": ["Charges from +2 to −2 were calculated, in a supercell of 60 atoms whose images lie 9.5 Å apart. There, at one mean-value k-point, away from Γ, VASP relaxed 120 defect structures with PBEsol, and then, with r²SCAN, the best at each charge that the defect held. A relaxation stops, often at its first step in the second functional, once it is predicted to gain under 4 meV more in the first or 8 meV in the second (16 after its first step), and that gain is counted. One that runs out of steps may have up to 50 meV left. The size correction (after Kumagai and Oba) uses a static permittivity of 17 to 175 by axis. Of the structures in PBEsol, 40 began from random distortions, at charges of +2, +1, 0 and −2, and 26 of these came to no usable end. Where PBEsol left other forms near the best there, the lowest few were relaxed in r²SCAN too. Next, five in PBEsol began from the best structure of a nearby charge. Last, at +2, +1 and 0, 42 in PBEsol began with two of the host's O atoms joined, which led to a lower state at a charge of +2, +1 and 0. That stage, with its finds carried to nearby charges, lowered the first supercell's own state by 1.62 eV at +2, 0.47 eV at +1 and 0.18 eV at 0.", "The search didn't go past a charge of +2, at which two O are bonded to each other. Such a state can often take a further hole, so a higher charge may be stable.", "This Mg has no valence electron left to give once the defect's charge is −2, so at 0 and +2 the further holes are on the host's atoms.", "Only the nearest neighbours are listed, so longer bonds may be left out.", "Every value leaves out spin–orbit coupling, which in r²SCAN hardly changes the host's gap.", "The host was relaxed with its symmetry kept. On a coarser k-mesh that both codes took, VASP's gap with the supercell's PAW files differs from our DFT code's in HSE06 by −0.059 eV (−0.9%), and in DD-RSH-CAM by −0.156 eV (−2.1%). The conduction-band bottom is set by our DFT code's gap, so depths below it from VASP's cells would change by as much against VASP's own.", "DD-RSH-CAM's share of exact exchange comes from the electronic permittivity in r²SCAN, and wasn't made self-consistent. Fitted to the screening in the random-phase approximation on r²SCAN's bands, its inverse range is 1.53 Å⁻¹.", "The search can still miss a lower structure. In 91 settled defects of a random sample, twelve further random starting structures at each charge that they held lowered the least energy at some Fermi level by over 0.1 eV in 11, in r²SCAN's first supercell. The median of those falls was 0.4 eV (17% of the gap), and the largest 1.9 eV. Counting unstable charges too, 27 of 424 states fell by over 0.1 eV. This record's values include no such further random structures.", "At a charge of +1 and 0, the search's last stage replaced its earlier state, for a gain of under 0.5 eV. That earlier state could still be the lower in a larger supercell or a hybrid.", "To scale any error here, 0.1 eV is 1.6% of this crystal's gap in HSE06. The tests and other runs of ours that the methods' notes cite mostly used earlier builds of the programs."], "on r²SCAN": ["Aligned by the mean electrostatic potential, HSE06's valence-band top lies 0.68 eV below r²SCAN's, and its conduction-band bottom 0.43 eV above r²SCAN's, whose gap is 5.25 eV with the supercell's settings. Unless it is said below, a deep level stays put while those edges move, so its depth changes by that edge's shift.", "With r²SCAN, VASP also relaxed the states that are stable or nearly so in a larger supercell, of 144 atoms whose images lie 12.6 Å apart, and corrected them likewise. That changed their energies by +0.06 eV at +2, −0.03 eV at +1, −0.16 eV at 0, −0.10 eV at −1 and +0.01 eV at −2. The results include those changes, while the structures are the first cell's. Any other charge takes the change of the nearest one that was repeated. Counting from the valence-band top, the first cell alone gave (+2/−2) at 1.47 eV. A still larger cell might move (+2/0) by up to as much again, either way.", "The level (+2/0) takes more than one electron at once (negative U), and there the charge +1 lies 0.50 eV higher. The level (0/−2) takes more than one electron at once (negative U), and there the charge −1 lies 0.57 eV higher.", "At a charge of −2, it has 8 O at 2.06 to 2.56 Å, where Hf had 8 O at 2.06 to 2.39 Å. At a charge of +2, it has 7 O at 2.01 to 2.57 Å, where Hf had 8 O at 2.06 to 2.39 Å (of which 1 O is now 2.73 Å away), and lies 0.3 Å off the site, and 2 O atoms have moved 1.2 Å off their sites, and two O have formed a bond of 1.49 Å.", "O₂ is taken as no richer than at 1000 K and 1 bar, and all else is at 0 K. With the Fermi level less than 0.12 eV above the valence-band top, or less than 3.57 eV below the conduction-band bottom, its energy is below zero, so it would form until it had pushed the Fermi level back.", "HSE06 often makes so wide a gap too narrow, by a few tenths of an eV or, in the widest, by over 2 eV, so levels may lie further from one edge or both than is given, and one just inside the true gap may be missed. The edges' error also passes into the formation energies of charged states, and of those with a shallow or localised carrier.", "At a charge of +2, some of the holes are in a bond between the host's own O atoms. In r²SCAN the lowest such bond that we found in the perfect crystal, calculated likewise, has its own level (+2/0) 1.29 eV above the valence-band top. To move two of the defect's holes into one far away would cost 0.24 eV at +2. The perfect crystal wasn't tried with several such bonds, which may attract each other, so a level at which a second one forms may still be the host's.", "The chemical potentials rest on energies at 0 K in r²SCAN, by our DFT code, of the elements, the host and any competing phases, each relaxed within its symmetry and searched for lower magnetic states in small cells. Those phases were picked from lists of known and predicted crystals by earlier calculations and learned potentials' estimates, so one may have been missed. Unmeasured cells that seem to be only the host with a little of the guest weren't counted.", "Between the charges +2 and 0 this Mg's Bader charge changes by only 0.01 e, so the carriers that make that difference probably lie mostly on the host's atoms.", "Between the charges 0 and −2 this Mg's Bader charge changes by only 0.01 e, so the carriers that make that difference probably lie mostly on the host's atoms."], "on HSE06": ["Our DFT code then relaxed the perfect cell and five of the defect's structures in HSE06, on the same lattice. The perfect cell's atoms moved by up to 0.02 Å, which gained 0.04 eV, and the defect's structures were given the same moves beforehand. The valence-band top and the gap of 6.33 eV are HSE06's by our DFT code for the crystal's own cell, whose atoms were relaxed likewise, but on a k-mesh and with its symmetry kept. That narrowed the gap by 0.03 eV.", "At each structure's end our DFT code searched for a lower electronic state, with the net spin free. The atoms were held in that search, so it can miss a state that is lower only once they have moved. For the states that count it found none more than 0.03 eV lower.", "With r²SCAN, VASP also relaxed the states that are stable or nearly so in a larger supercell, of 144 atoms whose images lie 12.6 Å apart, and corrected them likewise. That changed their energies by +0.06 eV at +2, −0.03 eV at +1, −0.16 eV at 0, −0.10 eV at −1 and +0.01 eV at −2. HSE06 wasn't run in that cell, and its energies at those charges are given the same changes. A still larger cell might move a level by up to as much again, either way. Any other charge takes the change of the nearest one that was repeated.", "As the Fermi level rises through the gap, the defect's charge goes from +2 to 0, then −2. (+2/0) lies 1.59 eV above the valence-band top and 4.74 eV below the conduction-band bottom. It takes more than one electron at once (negative U), and there the charge +1 lies 0.74 eV higher. (0/−2) lies 1.66 eV above the valence-band top and 4.68 eV below the conduction-band bottom. It takes more than one electron at once (negative U), and there the charge −1 lies 0.81 eV higher.", "Counting from the valence-band top, the study from r²SCAN's energies, in HSE06's gap of 6.37 eV on r²SCAN's structure, has (+2/0) at 1.41 eV; (0/−2) at 1.50 eV.", "At a charge of −2, it has 8 O at 2.06 to 2.55 Å, where Hf had 8 O at 2.07 to 2.38 Å. At a charge of +2, it has 7 O at 2.00 to 2.56 Å, where Hf had 8 O at 2.07 to 2.38 Å (of which 1 O is now 2.70 Å away), and lies 0.3 Å off the site, and 2 O atoms have moved 1.2 Å off their sites, and two O have formed a bond of 1.44 Å.", "The defect's own relaxation in HSE06 gained 0.09 eV at +2, 0.08 eV at +1, 0.06 eV at 0, 0.02 eV at −1 and 0.01 eV at −2.", "HSE06 often makes so wide a gap too narrow, by a few tenths of an eV or, in the widest, by over 2 eV, so levels may lie further from one edge or both than is given, and one just inside the true gap may be missed.", "At a charge of +2, some of the holes are in a bond between the host's own O atoms. In HSE06 the lowest such bond that we found in the perfect crystal, calculated likewise, has its own level (+2/0) 1.45 eV above the valence-band top. To move two of the defect's holes into one far away would cost 0.29 eV at +2. The perfect crystal wasn't tried with several such bonds, which may attract each other, so a level at which a second one forms may still be the host's."], "on DD-RSH-CAM": ["Our DFT code then relaxed the perfect cell and five of the defect's structures in DD-RSH-CAM, on the same lattice. The perfect cell's atoms moved by up to 0.02 Å, which gained 0.02 eV, and the defect's structures were given the same moves beforehand. The valence-band top and the gap of 7.35 eV are DD-RSH-CAM's by our DFT code for the crystal's own cell, whose atoms were relaxed likewise, but on a k-mesh and with its symmetry kept. That narrowed the gap by 0.01 eV. DD-RSH-CAM's share of exact exchange falls from 100% at short range to 21% at long range, which is the inverse of the crystal's electronic permittivity, and is half way between at 0.3 Å. Where a band edge is made of d levels whose shell isn't full, DD-RSH-CAM's gap can be far too wide: by 1 to 3 eV in the monoxides from MnO to NiO (Liu et al., 2020, J. Phys.: Condens. Matter 32, 015502). In our tests it is 0.7 eV too wide in TiO₂, whose shell is empty, and in LiCoO₂, whose cobalt has no moment, it is 6.5 eV where HSE06 gives 4.2.", "At each structure's end our DFT code searched for a lower electronic state, with the net spin free. The atoms were held in that search, so it can miss a state that is lower only once they have moved. For the states that count it found none more than 0.03 eV lower.", "With r²SCAN, VASP also relaxed the states that are stable or nearly so in a larger supercell, of 144 atoms whose images lie 12.6 Å apart, and corrected them likewise. That changed their energies by +0.06 eV at +2, −0.03 eV at +1, −0.16 eV at 0, −0.10 eV at −1 and +0.01 eV at −2. DD-RSH-CAM wasn't run in that cell, and its energies at those charges are given the same changes. A still larger cell might move a level by up to as much again, either way. Any other charge takes the change of the nearest one that was repeated.", "As the Fermi level rises through the gap, the defect's charge goes from +2 to 0, then −2. (+2/0) lies 2.27 eV above the valence-band top and 5.08 eV below the conduction-band bottom. It takes more than one electron at once (negative U), and there the charge +1 lies 0.60 eV higher. (0/−2) lies 2.33 eV above the valence-band top and 5.02 eV below the conduction-band bottom. It takes more than one electron at once (negative U), and there the charge −1 lies 0.66 eV higher.", "Counting from the valence-band top, the study from r²SCAN's energies, in HSE06's gap of 6.4 eV, has (+2/0) at 1.41 eV; (0/−2) at 1.50 eV. That puts (+2/0) 4.95 eV and (0/−2) 4.87 eV below HSE06's conduction-band bottom.", "At a charge of −2, it has 8 O at 2.06 to 2.55 Å, where Hf had 8 O at 2.07 to 2.38 Å. At a charge of +2, it has 6 O at 2.00 to 2.29 Å, where Hf had 8 O at 2.07 to 2.38 Å (of which 2 O are now 2.60 to 2.69 Å away), and lies 0.3 Å off the site, and 2 O atoms have moved 1.2 Å off their sites, and two O have formed a bond of 1.42 Å.", "The defect's own relaxation in DD-RSH-CAM gained 0.13 eV at +2, 0.13 eV at +1, 0.08 eV at 0, 0.12 eV at −1 and 0.00 eV at −2.", "At a charge of +2, some of the holes are in a bond between the host's own O atoms. In DD-RSH-CAM the lowest such bond that we found in the perfect crystal, calculated likewise, has its own level (+2/0) 2.11 eV above the valence-band top. To move two of the defect's holes into one far away would cost 0.32 eV at +2. The perfect crystal wasn't tried with several such bonds, which may attract each other, so a level at which a second one forms may still be the host's."]}, "run_times": ["HSE06 single point, with a search for lower states, in our DFT code (60 atoms): 15 s on one H200.", "HSE06 relaxation, with a search for lower states, in our DFT code (60 atoms): 15 s on one H200.", "HSE06 band edges of the host in our DFT code (6 atoms): 10 s on 16 vCPUs (AMD EPYC).", "HSE06 relaxation of the host's own cell in our DFT code (6 atoms): 26 s on 8 vCPUs (Intel Xeon).", "HSE06 band edges of the host in our DFT code (6 atoms): 33 s on 8 vCPUs (Intel Xeon).", "HSE06 relaxation, with a search for lower states, in our DFT code, 5 runs (60 atoms): 452 to 2,342 s each on 8 vCPUs (AMD EPYC, Intel Xeon).", "DD-RSH-CAM single point, with a search for lower states, in our DFT code (60 atoms): 37 s on one H200.", "DD-RSH-CAM relaxation, with a search for lower states, in our DFT code (60 atoms): 14 s on one H200.", "DD-RSH-CAM band edges of the host in our DFT code (6 atoms): 11 s on 16 vCPUs (AMD EPYC).", "DD-RSH-CAM relaxation of the host's own cell in our DFT code (6 atoms): 35 s on 8 vCPUs (AMD EPYC).", "DD-RSH-CAM band edges of the host in our DFT code (6 atoms): 24 s on 8 vCPUs (AMD EPYC).", "DD-RSH-CAM relaxation, with a search for lower states, in our DFT code, 5 runs (60 atoms): 814 to 2,635 s each on 8 vCPUs (Intel Xeon).", "HSE06 single point of a reference in our DFT code, 2 runs (2 atoms): 24 to 61 s each on 8 vCPUs (AMD EPYC).", "r²SCAN single point, with a search for lower states, in our DFT code, 4 runs (60 atoms): 34 to 143 s each on 8 vCPUs (AMD EPYC, Intel Xeon).", "r²SCAN single point of a reference in our DFT code, 2 runs (2 atoms): 4 to 7 s each on 8 vCPUs (AMD EPYC)."]}